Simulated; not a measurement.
{"subject": "Diffusion of one Mg adatom on W(100)", "series": ["Adatoms on W(100), in which the adatom changes", "Mg adatoms on metals' bcc (100) faces, in which the substrate's metal changes"], "substrate": "The cell has W₉₆ and one adatom, in 12.65 × 12.65 Å at 90°, and is 23.4 Å high. It was cut from the bcc crystal (a = 3.162 Å in r²SCAN+rVV10), and its lowest 32 atoms are held. The clean slab was relaxed in each semilocal method, also from one random shake, after which it distorted by up to 0.27 Å in r²SCAN+rVV10 (which lowers the cell by 1.60 eV). Each method keeps its own lowest structure, and the others' began from r²SCAN+rVV10's. No other reconstruction was tried, whatever the real face does.", "method": {"r²SCAN+rVV10": "Plane-wave PAW in the DFT code, with a cutoff of 450 eV (the middle of a smooth one), 3 × 3 k-points centred on Γ, Gaussian smearing of 0.15 eV extrapolated to zero, and a dipole correction. Sites and saddles were run without spin, unless a test of each found a lower magnetic state. Each site and saddle is converged to 0.03 eV/Å on DFT's own forces, and each saddle's DFT curvature along its path is negative or nearly zero, unless a doubt says otherwise. Forces had an SCF tolerance of 1e-6 eV an atom, which is looser than the default. Each energy had the default, and the program's search for lower electronic states. In a magnetic slab that search keeps the order of the slab's moments.", "PBEsol": "Converged in the same way at its own lattice constant (-0.2%), with a cutoff of 420 eV. Its points began at r²SCAN+rVV10's, and it had no search of its own for other sites or paths.", "RPBE": "Converged in the same way at its own lattice constant (+1.1%), with a cutoff of 420 eV. Its points began at r²SCAN+rVV10's, and it had no search of its own for other sites or paths.", "search": "The learned potential PET-MAD-S v1.6.0, corrected to this case's 15 r²SCAN+rVV10 points, proposed the structures. From 9 unlike places it found 1 site and traced 2 paths between sites, and 3 exchanges with one surface atom, of which DFT followed the lowest if it came within about 0.6 eV of the hops. Every energy here is DFT's, but which sites a saddle joins, and the stability of each point in other directions, rest on that corrected potential. An exchange that DFT didn't follow can still end far below the adatom's lowest site.", "left_out": "The energies have no zero-point or thermal part, and no spin–orbit coupling. The cell is neutral, and the surface has no defects but those named."}, "known_errors": ["Against 87 measured barriers on flat faces, mostly of metals, r²SCAN+rVV10's median error is 26% (0.08 eV), more often too high than too low, which misses our mark of 20%. Between cases that share an adatom or a substrate and differ by over 0.1 eV, it has the right order in 169 of 186 pairs, with a mean error of 47% of the mean difference. The measurements have errors too, and those of different laboratories sometimes differ severalfold. On the 67 that all three have, the median errors are 25% in r²SCAN+rVV10, 26% in PBEsol and 19% in RPBE.", "Against 26 measured adsorption energies of metal atoms, nearly all on metals, r²SCAN+rVV10's median error is 26% (0.53 eV; always guessing the measured median gives 15%), and it binds too strongly in 21. That misses our mark of 10%.", "A harder search from other starts, begun on another potential, was made for 24 random cases of this sort. It changed none of 31 barriers by over 0.03 eV, and 2 more had a value in only one of the searches. Rearranged structures are only met by chance, and it met one over 0.1 eV below the usual search's lowest in 1 of those cases. In one its lowest site was 1.6 eV (20%) higher.", "In 15 random cases on flat metals, two more layers with a finer k-mesh and more vacuum changed barriers by a mean of 0.01 eV (2% of their mean size) and at most 0.03 eV, and adsorption energies by a mean of 0.04 eV (1% or less of their mean size) and at most 0.14 eV. In 1 case the larger cell gave no barrier. In one more the two cells' lowest sites were unlike structures, 2.8 eV apart.", "In 11 random cases on flat metals, a wider cell changed barriers by a mean of 0.01 eV (3% of their mean size) and at most 0.07 eV, and adsorption energies by a mean of 0.04 eV (1% of their mean size) and at most 0.11 eV. In one more the two cells' lowest sites were unlike structures, 1.1 eV apart."], "meanings": "An adsorption energy is from the clean slab and the free atom, and is negative where the atom binds. A barrier for hopping is the highest saddle on the lowest route that was found from the adatom's lowest site to a copy of it, less that site's energy. A structure counts as rearranged, and not as a site, if an atom of the slab has left its place, or if the adatom lies over 2 Å below where it would touch the slab from above (by covalent radii).", "doubts": ["Some of these results are doubtful; see the notes after them."], "energies_eV": {"barrier for hopping, in the easiest direction": {"r²SCAN+rVV10": 0.532, "PBEsol": 0.543, "RPBE": 0.482}, "barrier for hopping, in any other direction": {"r²SCAN+rVV10": 0.706, "PBEsol": 0.71, "RPBE": 0.61}, "adsorption energy": {"r²SCAN+rVV10": -2.662, "PBEsol": -2.509, "RPBE": -1.971}}, "agreement_between_methods": ["The barrier for hopping spans 0.061 eV among these 3 methods, or 12% of their mean size.", "The adsorption energy spans 0.691 eV among these 3 methods, or 29% of their mean size.", "They agree on the sign of each energy that more than one of them gives."], "rates_per_second": {"about": "At 25, 100, 250 and 400 °C, for crossing one copy of that saddle from the site that its barrier counts from, by transition-state theory with no tunnelling or recrossing. Every method takes r²SCAN+rVV10's prefactors, which treat the adatom alone, on a held slab, as a quantum harmonic oscillator. The prefactors haven't been checked against measurements, and an error of 0.1 eV in a barrier changes a rate 49-fold at 25 °C and 5.6-fold at 400 °C.", "hopping, in the easiest direction": {"prefactor": "5.3e12, 5.2e12, 5.2e12, 5.2e12 (from vibrations of 4.8, 5.2 and 6.4 THz at the site, and 4.8 and 6.5 THz across the saddle)", "r²SCAN+rVV10": "5.4e3, 3.4e5, 3.9e7, 5.4e8", "PBEsol": "3.5e3, 2.4e5, 3.0e7, 4.4e8", "RPBE": "3.8e4, 1.6e6, 1.2e8, 1.3e9", "fastest_over_slowest": "11, 6.7, 3.9, 2.9"}, "hopping, in any other direction": {"prefactor": "7.6e12, 7.5e12, 7.4e12, 7.4e12 (from vibrations of 4.8, 5.2 and 6.4 THz at the site, and 3.0 and 7.1 THz across the saddle)", "r²SCAN+rVV10": "8.8e0, 2.2e3, 1.2e6, 3.8e7", "PBEsol": "7.6e0, 1.9e3, 1.1e6, 3.6e7", "RPBE": "3.7e2, 4.3e4, 9.9e6, 2.0e8", "fastest_over_slowest": "49, 22, 9.2, 5.6"}}, "routes_in_r²SCAN+rVV10": {"barrier for hopping, in the easiest direction": "On the corrected potential the route has 2 moves, of 2.8 and 2.8 Å, and advances by (-3.2, -3.2) Å.", "barrier for hopping, in any other direction": "On the corrected potential the route has 2 moves, of 2.8 and 3.5 Å, and advances by (-3.2, 3.2) Å."}, "sites_and_saddles_in_r²SCAN+rVV10": {"lowest site": {"place": "a fourfold hollow", "nearest_neighbours_A": "1 W at 2.87, 1 W at 2.91, 2 W at 2.95, 1 W at 3.32", "height_over_the_clean_slab's_outermost_atom_A": 1.84, "most_displaced_atom_of_the_slab": "W, by 0.03 Å", "adatom's_Bader_charge_e": 1.14, "adatom's_Hirshfeld_moment_muB": 0.0, "cell's_moment_muB": 0.53, "change_in_the_work_function_eV": -0.19, "atoms_around_the_adatom_A": "Mg 0.00 0.00 0.00; W 1.58 -1.58 -1.81; W -1.60 1.60 -1.82; W -1.24 -1.96 -1.82; W 1.96 1.24 -1.82; W 0.16 -0.16 -3.31"}, "saddle of the hop in the easiest direction": {"energy_over_the_lowest_site_eV": 0.532, "place": "a bridge", "nearest_neighbours_A": "2 W at 2.81", "height_over_the_clean_slab's_outermost_atom_A": 2.14, "most_displaced_atom_of_the_slab": "W, by 0.09 Å", "adatom's_Bader_charge_e": 0.97, "adatom's_Hirshfeld_moment_muB": 0.01, "cell's_moment_muB": 13.79, "change_in_the_work_function_eV": -0.3, "adatom's_rough_share_of_the_motion_along_the_path": 0.98, "atoms_around_the_adatom_A": "Mg 0.00 0.00 0.00; W 0.19 -1.80 -2.14; W -0.19 1.80 -2.14; W -2.90 1.39 -2.10; W 2.90 -1.39 -2.10; W 1.55 0.03 -3.64; W -1.55 -0.03 -3.64; W -3.32 -1.40 -2.14; W 3.32 1.40 -2.14"}, "saddle of the hop in another direction": {"energy_over_the_lowest_site_eV": 0.706, "place": "a bridge", "nearest_neighbours_A": "2 W at 2.82", "height_over_the_clean_slab's_outermost_atom_A": 2.48, "most_displaced_atom_of_the_slab": "W, by 0.05 Å", "adatom's_Bader_charge_e": 0.85, "adatom's_Hirshfeld_moment_muB": 0.0, "cell's_moment_muB": 7.32, "change_in_the_work_function_eV": -0.48, "adatom's_rough_share_of_the_motion_along_the_path": 0.99, "atoms_around_the_adatom_A": "Mg 0.00 0.00 0.00; W -1.37 -0.17 -2.46; W 1.37 0.18 -2.46; W -1.76 -2.93 -2.46; W 1.76 2.93 -2.46; W 0.02 -1.61 -3.98; W -0.02 1.61 -3.98"}}, "clean_surface": {"work_function_eV": {"r²SCAN+rVV10": 4.43, "PBEsol": 4.42, "RPBE": 4.17}, "top_layer's_d_band_centre_from_the_Fermi_level_eV": {"r²SCAN+rVV10": {"W": 0.11}}, "largest_Hirshfeld_moment_of_an_atom_muB": {"r²SCAN+rVV10": 0.47, "PBEsol": 0.0, "RPBE": 0.0}}, "free_atom": {"moment_muB": {"r²SCAN+rVV10": 0.0, "PBEsol": 0.0, "RPBE": 0.0}}, "notes_on_the_results": {"doubts": ["For the saddle of the hop in another direction and clean slab, the program warned in r²SCAN+rVV10 that a lower electronic state was seen but not reached.", "The clean slab is magnetic in r²SCAN+rVV10 (up to 0.47 μB on an atom), but not in PBEsol and RPBE. That magnetism may be an error of the functional, which its values then carry."]}, "run_times": ["r²SCAN+rVV10 relaxation of a bulk metal in the DFT code (1 atoms): 9 s on 8 vCPUs (AMD EPYC).", "r²SCAN+rVV10 relaxation of a clean slab (96 atoms): 1,709 s on 16 vCPUs (AMD EPYC).", "search for sites and paths on the learned potential PET-MAD-S v1.6.0 (97 atoms): 149 s on 8 vCPUs (Intel Xeon).", "r²SCAN+rVV10 single points that steer the search in the DFT code, 3 runs (97 atoms): 10 to 20 s each on one H100.", "search for sites and paths on the learned potential PET-MAD-S v1.6.0, corrected to the DFT points so far, 2 runs (97 atoms): 201 to 353 s each on 8 vCPUs (AMD EPYC).", "r²SCAN+rVV10 points that settle a minimum, and its search for lower states, in the DFT code (97 atoms): 214 s on one H100.", "r²SCAN+rVV10 points that settle a saddle, and its search for lower states, in the DFT code, 2 runs (97 atoms): 151 to 383 s each on one H100.", "r²SCAN+rVV10 single point of a clean slab, with the search for lower states, in the DFT code (96 atoms): 4,902 s on 16 vCPUs (AMD EPYC).", "r²SCAN+rVV10 states of a free atom in the DFT code (1 atoms): 36 s on 8 vCPUs (AMD EPYC).", "r²SCAN+rVV10 single points for the adatom's vibrations in the DFT code, 3 runs (97 atoms): 53 to 129 s each on one H100.", "PBEsol relaxation of a bulk metal in the DFT code (1 atoms): 8 s on 8 vCPUs (AMD EPYC).", "PBEsol relaxation of a clean slab, 2 runs (96 atoms): 51 to 537 s each on 16 vCPUs (AMD EPYC).", "PBEsol single point of a clean slab, with the search for lower states, in the DFT code (96 atoms): 509 s on 16 vCPUs (AMD EPYC).", "PBEsol states of a free atom in the DFT code (1 atoms): 6 s on 8 vCPUs (AMD EPYC).", "PBEsol points that settle a minimum, and its search for lower states, in the DFT code (97 atoms): 45 s on one H100.", "PBEsol points that settle a saddle, and its search for lower states, in the DFT code, 2 runs (97 atoms): 45 to 49 s each on one H100.", "RPBE relaxation of a bulk metal in the DFT code (1 atoms): 7 s on 8 vCPUs (AMD EPYC).", "RPBE relaxation of a clean slab, 2 runs (96 atoms): 40 to 506 s each on 16 vCPUs (AMD EPYC).", "RPBE single point of a clean slab, with the search for lower states, in the DFT code (96 atoms): 444 s on 16 vCPUs (AMD EPYC).", "RPBE states of a free atom in the DFT code (1 atoms): 7 s on 8 vCPUs (AMD EPYC).", "RPBE points that settle a minimum, and its search for lower states, in the DFT code (97 atoms): 37 s on one H100.", "RPBE points that settle a saddle, and its search for lower states, in the DFT code, 2 runs (97 atoms): 41 to 47 s each on one H100."]}